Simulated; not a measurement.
{"formula": "LaSiBO5", "space_group": "P3_1", "property": "point defect", "of": {"defect": "Mg on La's site"}, "method": {"name": "r²SCAN supercell at one k-point, searched from several starting structures in PBEsol, corrected for its size, and set against HSE06's band edges", "program": "VASP 6.6.1, with our DFT code for the band edges and the permittivity, and pydefect 0.10.1 for the correction", "known_error": "Twenty-four acceptors' levels were 0.26 eV from measured ones on average, and mostly too deep, and localised holes were up to 0.8 eV too deep; formation energies were 0.5 eV off for Schottky and Frenkel pairs, nearly all in halides, and a like calculation of neutral oxygen vacancies was 0.8 eV off."}, "notes": ["Charges from +1 to −1 were calculated, in a supercell of 72 atoms whose images lie 9.6 Å apart. There, at one mean-value k-point, away from Γ, VASP relaxed ten defect structures with PBEsol, and then, with r²SCAN, the best at each charge that the defect held. A relaxation stops, often at its first step in the second functional, once it is predicted to gain under 4 meV more in the first or 8 meV in the second, and that gain is counted. One that runs out of steps may have up to 50 meV left. The size correction (after Kumagai and Oba) uses a static permittivity of 10.4 to 11.8 by axis.", "The remaining notes are on the crystal's structure and ground state.", "The gap in r²SCAN is typically 20 to 30% too narrow, by our tests."], "caution": "Some of these results are doubtful; see the notes after them.", "values": {"host_band_gap_eV": 7.18, "stable_charges": [0, -1], "further_charges_may_be_stable": true, "transition_levels": [{"charges": "0/-1", "above_valence_band_eV": 1.65, "below_conduction_band_eV": 5.52, "kind": "hole localised at the defect"}], "formation_energy_with_fermi_level_at_valence_band_top_eV": {"0": 2.83, "-1": 4.48}, "formation_energy_with_fermi_level_in_mid_gap_eV": 0.89, "growth_for_these_energies": {"favours_the_defect": "most", "chemical_potentials_from_elements_at_0_K_eV": {"Mg": -5.18, "La": -8.7}, "in_equilibrium_with": ["O₂ gas at 1000 K and 1 bar", "solid SiO₂ from the Materials Project", "solid MgSiO₃ from the Materials Project", "solid LaMgB₅O₁₀ from the Materials Project"]}, "unpaired_electrons": {"0": 1, "-1": 0}, "capture_of_a_carrier": {"charge_before": 0, "captures": "electron", "zero_phonon_line_eV": 5.53, "relaxation_energy_eV": 1.54, "mean_phonon_energy_meV": 102, "huang_rhys_factor": null, "classical_barrier_to_nonradiative_capture_eV": 2.58, "emission_peak_if_radiative_eV": 3.99, "emission_width_at_300_K_eV": 0.95}}, "structure": {"cell": {"a": 6.89, "c": 6.738}, "sites": [["La", "3a", -0.0008, 0.4093, 0], ["Si", "3a", -0.002, 0.4135, 0.5016], ["B", "3a", 0.1011, 0.1133, 0.3123], ["O", "3a", -0.0513, 0.9476, 0.4518], ["O", "3a", 0.1348, 0.6068, 0.6611], ["O", "3a", 0.1532, 0.3465, 0.361], ["O", "3a", 0.3324, 0.1414, 0.3137], ["O", "3a", 0.5458, 0.3987, 0.6716]], "relaxed_in": "r²SCAN", "starting_structure": "a measured one from the Crystallography Open Database"}, "ground_state": {"method": "r²SCAN", "program": "our DFT code", "energy_above_hull_meV_per_atom": 0, "magnetic_order": "none"}, "notes_on_the_results": {"notes": ["Aligned by the mean electrostatic potential, HSE06's valence-band top lies 0.86 eV below r²SCAN's, and its conduction-band bottom 1.05 eV above r²SCAN's, whose gap is 5.28 eV with the supercell's settings. Unless it is said below, a deep level stays put while those edges move, so its depth changes by that edge's shift.", "At the level (0/−1) the hole is localised on a single O (one with 2 B and 1 Mg neighbours). Its energy is taken from the orbital that it empties, in the distorted cell with that orbital filled, since r²SCAN would spread it out, and moves with the valence-band top from r²SCAN to HSE06. It isn't known whether the defect can turn positive, since no starting structure put a second hole into the first one's distortion.", "At a charge of −1, it has 5 O at 2.06 to 2.51 Å, where La had 9 O at 2.41 to 2.77 Å (of which 4 O are now 2.98 to 3.41 Å away), and lies 0.7 Å off the site. At a charge of 0 the defect has the localised hole. 58% of its orbital is on one O, with 31% in all on two more O nearby. The first O's 2 bonds to B, of 1.46 Å, lengthen by 0.05 Å, and its bond to Mg, of 2.14 Å, lengthens by 1.04 Å. The O moves 0.48 Å relative to those neighbours.", "At a charge of 0 the defect can capture an electron from the conduction-band bottom, which frees 5.53 eV. The atoms then move, by 8.3 amu^½ Å in mass-weighted distance, and give 1.54 eV to phonons, so the emission peaks at 3.99 eV. Of that relaxation, 0.43 eV is the correction for the cell's size, mostly for the ions' polarisation beyond it. The motion and its forces are only those within the cell. By the forces that set off that motion, the phonons' mean energy is 102 meV, and so the Huang–Rhys factor is 15. That makes the band 0.93 eV wide at half its height in the cold, and 0.95 eV at 300 K. The two states' parabolas cross 2.6 eV up, which is the classical barrier to capture without light. Any error in HSE06's gap passes into these energies. Stiff modes rule the phonons' mean energy, and far softer ones the atoms' motion, so that Huang–Rhys factor can't be trusted. In our tests in GaN, this method's emission peaks were 0.15 to 0.9 eV too low.", "Much of the conduction-band bottom lies on La, whose 4f levels r²SCAN misplaces, so the defect's levels are less sure than usual.", "By this method a hole also traps itself in the perfect crystal, by 0.99 eV, so no more than the rest of its depth binds it to the defect.", "With the Fermi level at the valence-band top, the formation energy is 4.23 eV at a charge of +1. By these runs that charge is never stable, and in a larger cell the defect may not keep it.", "O₂ is taken as no richer than at 1000 K and 1 bar, and all else is at 0 K. With the Fermi level less than 2.69 eV below the conduction-band bottom its energy is below zero, so it would form until it had pushed the Fermi level back.", "Only the nearest neighbours are listed, so longer bonds may be left out. HSE06 often makes so wide a gap too narrow, by a few tenths of an eV or, in the widest, by over 2 eV, so levels may lie further from one edge or both than is given, and one just inside the true gap may be missed. The edges' error also passes into the formation energies of charged states, and of those with a shallow or localised carrier.", "The remaining notes are on the crystal's structure and ground state.", "The crystal's relaxation moved far from the starting structure."]}, "run_times": {"this_property": ["Our DFT code, r²SCAN single point (24 atoms, 4×4×4 k-mesh): 14 s on 4 vCPUs (AMD EPYC).", "Our DFT code, HSE06 single point with band energies (24 atoms, 18 k-points, bands at 6 k-points): 1.7 min on 16 vCPUs (AMD EPYC).", "Our DFT code, r²SCAN single point with band energies (24 atoms, 81 k-points, bands at 4 k-points): 20 s on 4 vCPUs (AMD EPYC).", "Our DFT code, r²SCAN DFPT Γ-point phonons, permittivity and Born charges with their ground state (24 atoms, 4×4×4 k-mesh, further k-points of its own for the field's response): 64 s on 16 vCPUs (AMD EPYC).", "pydefect, finite-size charge corrections, 23 runs: 2 to 3 s each on 4 vCPUs, summing to 51 s.", "Its runs, timed or not, include those on the perfect crystal, and any on an element, but not those behind its hull of competing phases."]}}